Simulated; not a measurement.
{"formula": "Rb2Tl3InCl6", "space_group": "C2/m", "property": "band gap", "method": {"name": "HSE06, without phonons or spin–orbit coupling, but for the values that name the coupling", "program": "dft", "known_error": "In our tests on 150 semiconductors to which it gave 1 to 4 eV, HSE06 missed the measured gap by 0.3 eV on average, and was up to about 1 eV too narrow in ionic ones."}, "notes": ["HSE06's band edges were sought on its k-mesh, at points where the ground state's bands lie at or near their edges, and where its own levels pointed to a narrower gap. So a place that symmetry doesn't fix is usually taken from those bands, and is only rough.", "The change that spin–orbit coupling makes to the gap is from HSE06 made self-consistent with it.", "In our tests on five halides of Tl or Pb, HSE06's gap with the coupling was 0.4 to 1.0 eV narrower than the measured one.", "Coordinates of k are in the reciprocal axes of the conventional cell."], "structure": {"cell": {"a": 19.768, "b": 4.541, "c": 9.071, "beta": 103.33}, "sites": [["Rb", "4i", 0.3346, 0, 0.1702], ["Tl", "2a", 0, 0, 0], ["Tl", "4i", 0.3329, 0, 0.6671], ["In", "2c", 0, 0, 0.5], ["Cl", "4i", 0.1657, 0, 0.0839], ["Cl", "4i", 0.1644, 0, 0.5775], ["Cl", "4i", 0.498, 0, 0.7475]], "relaxed_in": "r²SCAN+rVV10", "starting_structure": "a calculated one from the Alexandria database"}, "values": {"band_gap_eV": 3.19, "gap_type": "indirect", "valence_top_at": "near k = (0, 0.5, 0)", "conduction_bottom_at": "zone-boundary point k = (1, 0, 0)", "least_direct_gap_eV": 3.23, "least_direct_gap_at": "zone-boundary point k = (0.5, 0.5, 0)", "band_gap_with_spin_orbit_eV": 3.07, "least_direct_gap_with_spin_orbit_eV": 3.1}, "ground_state": {"method": "r²SCAN+rVV10", "program": "dft", "energy_above_hull_meV_per_atom": 56, "band_gap_eV": 2.65, "band_gap_with_spin_orbit_eV": 2.53, "magnetic_order": "none"}, "run_times": {"this_property": ["HSE06 single point with band energies, 2 runs (12 atoms): 25 s (10 k-points, bands at 3 k-points) and 37 s (30 k-points, bands at 5 k-points) on 16 vCPUs (Intel Xeon).", "HSE06+SOC single point with band energies (12 atoms, 10 k-points, bands at 3 k-points): 90 s on 16 vCPUs (Intel Xeon).", "Together these used 41 vCPU-minutes."]}}